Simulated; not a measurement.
{"formula": "Sr3Fe2TiO9", "space_group": "P-3m1", "property": "magnetic moments under pressure", "method": {"name": "r²SCAN+U (U = 2.5 eV on Fe and 1.4 eV on Ti), from cells of slightly less and more volume with the shape and atoms relaxed, at 0 K", "program": "dft", "known_error": "In our tests of r²SCAN on three strongly magnetic metals, the net moment's fall with pressure was within 12% of the measured one in two of them, but three times too small in YFe₂, and in 29 crystals whose d ln m/d ln V was 1 or more, another meta-GGA found no magnetic order in half, and typically differed by a factor of two in the rest."}, "notes": ["The remaining notes are on the crystal's structure and ground state.", "r²SCAN+U can choose the wrong magnetic order, or give one to a crystal that really has none."], "caution": "The crystal's structure or ground state is in some doubt; see the notes after the results.", "values": {"log_moment_slope_with_log_volume": 0.32, "hydrostatic_bulk_modulus_GPa": 168}, "structure": {"cell": {"a": 5.475, "c": 6.697}, "sites": [["Sr", "1a", 0, 0, 0], ["Sr", "2d", "1/3", "2/3", 0.3313], ["Fe", "2d", "1/3", "2/3", 0.8332], ["Ti", "1b", 0, 0, 0.5], ["O", "3e", 0.5, 0, 0], ["O", "6i", 0.1674, 0.8326, 0.6681]], "relaxed_in": "r²SCAN+U (U = 2.5 eV on Fe and 1.4 eV on Ti)", "starting_structure": "a calculated one from the Alexandria database"}, "ground_state": {"method": "r²SCAN+U", "program": "dft", "energy_above_hull_meV_per_atom": 14, "magnetic_order": "ferromagnetic"}, "notes_on_the_results": {"notes": ["With 2% less and more volume (steps of 0.02 in ln V), and the shape and atoms relaxed, in the same magnetic order, the pressure changes by +3.54 and −3.19 GPa, which is a bulk modulus of 168 GPa. Each 1% of volume changes a by 0.33% and c by 0.33%.", "The integral of the spin density's size, which is 0.58 μB per atom, changes by −0.55% when squeezed and by +0.75% when stretched, so d ln m/d ln V is 0.32. The net moment changes by −0.001 and +0.025 μB per formula unit.", "The remaining notes are on the crystal's structure and ground state.", "The Fe ions lie on a symmetry axis and, by a rough count from the net moment, may have their d level partly filled, and no run started from a Jahn–Teller distortion that alternates from ion to ion. So r²SCAN+U could have missed a gap that needs such a distortion, or an order of the orbitals or charges.", "The crystal comes out as a metal with its U, which suits insulators: a U favours moments, and an order of charges or orbitals that would open a gap can be missed."]}, "run_times": {"this_property": ["r²SCAN+U relaxation in a fixed cell, 5 runs (15 atoms, 486 k-points, spin-polarised): from 15 s (1 step) to 28 s (4 steps) on 16 vCPUs (AMD EPYC), summing to 1.9 min."]}}